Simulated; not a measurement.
{"formula": "CsHg2InBr4", "space_group": "P1", "property": "spin–orbit splittings at the band edges", "method": {"name": "r²SCAN with spin–orbit coupling", "program": "dft", "known_error": "In our tests on 11 semiconductors with no atom heavier than tellurium, r²SCAN's split-off energies were typically 5% under the measured ones (in Carrier and Wei, arXiv:cond-mat/0403409), while its gaps are usually too narrow, and its spin splittings have had only one test against measurement (Sakano et al., arXiv:1205.3005)."}, "notes": ["The bands, and so the gap, were made self-consistent with spin–orbit coupling, with no atom moved.", "Coordinates of k are in the reciprocal axes of the conventional cell.", "The remaining notes are on the crystal's structure and ground state.", "The gap of a halide in r²SCAN+rVV10 is typically 25 to 35% too narrow, by our tests."], "caution": "The crystal's structure or ground state is in some doubt; see the notes after the results.", "structure": {"cell": {"a": 6.521, "b": 6.862, "c": 6.746, "alpha": 100.23, "beta": 101.44, "gamma": 98.31}, "sites": [["Cs", "1a", 0, 0, 0], ["Hg", "1a", 0.1536, 0.5959, 0.3234], ["Hg", "1a", 0.6861, 0.813, 0.4181], ["In", "1a", 0.5246, 0.3914, 0.8258], ["Br", "1a", 0.2533, 0.1221, 0.5621], ["Br", "1a", 0.436, 0.7394, 0.8695], ["Br", "1a", 0.5658, 0.2735, 0.1635], ["Br", "1a", 0.8828, 0.4302, 0.7374]], "relaxed_in": "r²SCAN+rVV10", "starting_structure": "a calculated one from the Alexandria database"}, "values": {"r²SCAN_gap_without_the_coupling_eV": 2.61, "r²SCAN_gap_with_the_coupling_eV": 2.59, "valence_top_at": "Γ", "conduction_bottom_at": "near k = (0.21, 0.29, 0)", "valence_spin_splitting_meV": 0, "valence_spin_splitting_coefficient_α_eV_Å": 0.06, "conduction_spin_splitting_meV": 29}, "ground_state": {"method": "r²SCAN+rVV10", "program": "dft", "energy_above_hull_meV_per_atom": 109, "magnetic_order": "none"}, "notes_on_the_results": {"notes": ["Without the coupling, neither edge is a threefold level that lies clear of the other bands, so no split-off energy is given.", "Spins at the valence edge: the band's two branches lie within 1 meV of each other. Near Γ they part by 2αk, with a linear coefficient α of 0.06 eV Å along [2 −1 −3], under 0.05 roughly along [2 2 1], and next to nothing at right angles to both. The spins mix Rashba's pattern with Dresselhaus's. Their component along any one axis makes up at most 78% of their squared length, with each direction of k weighted by its splitting squared. Rashba's pattern makes up 19% of the spins' squared length, with the same weights.", "Spins at the conduction edge: the band's two branches lie 29 meV apart, with their spins roughly along [1 0 3]. The edge is a valley away from the k-points at which time reversal makes them meet, so it has no linear coefficient. Of such points the band comes nearest to the edge at the zone-boundary point k = (0, 0, 0.5), 141 meV higher, near which its branches part by 2αk, with α of 0.14 eV Å roughly along [1 1 1], 0.08 roughly along [3 −3 −1], and next to nothing at right angles to both.", "The remaining notes are on the crystal's structure and ground state.", "The crystal's relaxation moved far from the starting structure."]}, "run_times": {"this_property": ["r²SCAN single point (8 atoms, 36 k-points): 13 s on 4 vCPUs (Intel Xeon).", "r²SCAN single point (8 atoms, 168 k-points): 18 s on 16 vCPUs (Intel Xeon).", "r²SCAN single point with band energies (8 atoms, 36 k-points, bands at 155 k-points): 16 s on 16 vCPUs (Intel Xeon).", "r²SCAN single point with band energies, 2 runs (8 atoms, 36 k-points): 16 s (bands at 15 k-points) and 23 s (bands at 52 k-points) on 4 vCPUs (Intel Xeon).", "r²SCAN+SOC single point with band energies (8 atoms, 36 k-points, with a search for the band edges over many further k-points): 66 s on 16 vCPUs (Intel Xeon).", "Together these used 30 vCPU-minutes."]}}